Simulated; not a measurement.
{"formula": "K2SO4", "space_group": "Pnma", "property": "relaxed structure and formation energy", "method": {"name": "r²SCAN", "program": "dft", "known_error": "On oxides and halides in our tests, it missed measured formation enthalpies by 0.07 eV per atom and volumes by 1% on average. Its competing phases and elements may have used one too. Put on one zero, their energies agreed within 0.13 meV per atom in nine of ten, but about one magnetic run in fifty ended in another state."}, "notes": ["A learned potential took the relaxation's first steps, and DFT finished it. No distortion of lower symmetry was looked for, except any that an order of spins or orbitals brings, so the crystal may be unstable against one.", "The hull is built from a list of measured and predicted phases of these elements, in the same method. Most of those were relaxed by a learned potential and then loosely by DFT, which in a few left the potential's cell as it was.", "A label such as K1 counts that element's sites, in the structure's order.", "The formation energy is relative to bcc K, orthorhombic S₈ and O₂ molecules.", "The gap in r²SCAN is typically 20 to 30% too narrow, by our tests."], "values": {"formation_energy_eV_per_atom": -2.047, "energy_above_hull_meV_per_atom": 0, "cohesive_energy_eV_per_atom": 4.34, "band_gap_eV": 6.29, "gap_is_direct": true, "least_direct_gap_eV": 6.29, "density_g_per_cm3": 2.69, "volume_Å3_per_atom": 15.35, "magnetic_order": "none", "dimensions_of_bonding": 3, "is_polar": false, "nearest_neighbours_Å": {"S–O": 1.48, "K–O": 2.71}, "neighbours": {"K1": "9 O at 2.71 to 3.11 Å", "K2": "10 O at 2.72 to 3.15 Å [1 more O at 3.44 Å]", "S": "4 O (1 at 1.48 and 3 at 1.49 Å)", "O1": "1 S at 1.49 Å and 5 K at 2.71 to 3.15 Å", "O2": "1 S at 1.48 Å and 4 K (1 at 2.72, 1 at 2.88 and 2 at 3.11 Å)", "O3": "1 S at 1.49 Å and 5 K at 2.73 to 3.06 Å"}, "shortest_distances_of_other_pairs_Å": {"K–S": 3.27, "K–K": 3.75}, "lowest_mixture_of_other_formulas": [{"formula": "K6O(SO4)2", "space_group": "Fm-3m", "share_of_atoms": 0.607, "formation_energy_eV_per_atom": -1.87, "structure_is_by_analogy": true}, {"formula": "K2S2O7", "space_group": "C2/c", "share_of_atoms": 0.393, "formation_energy_eV_per_atom": -1.808, "structure_is_from": "the Materials Project"}], "energy_above_that_mixture_meV_per_atom": -201}, "measured": ["Measured at 296 K: a = 7.478 Å, b = 5.770 Å and c = 10.071 Å (Ojima et al., Acta Crystallographica B, 1995; COD 2101318). The relaxed volume is 1.1% smaller. In the measured cell, the relaxed fractional coordinates put every atom within 0.04 Å of its measured place.", "The measured enthalpy of formation is −2.129 eV per atom, taken here to be of the form with space group Pnma (quoted on the web site chemlab.truman.edu).", "The measured heat capacity is 18.79 J/(K·mol of atoms), at 298 K (quoted by the CRC Handbook of Chemistry and Physics, 2000).", "The measured standard entropy is 25.09 J/(K·mol of atoms), at 298.15 K (assessed by Robie and Hemingway, U.S. Geological Survey Bulletin 2131, 1995).", "The measured quadrupole coupling of its S atoms is 0.959 MHz, for ³³S, by solid-state NMR (quoted by Gerothanassis and Kridvin, Molecules, 2024).", "The measured asymmetry of the field gradient of its S atoms is 0.42, by solid-state NMR (quoted by Gerothanassis and Kridvin, Molecules, 2024).", "A measured enthalpy of formation is usually for about 298 K, and from the elements in their standard states. It includes zero-point motion and the heat that the compound and its elements take up from 0 K, which a calculated formation energy leaves out.", "Measured: density 2662 kg/m³, or 2.662 g/cm³ (orthorhombic, 298 K).", "Measured: density 2.67 g/cm³ (orthorhombic, 291 K).", "Measured: density 2.665 g/cm³ (orthorhombic, single crystal, 293 K).", "Measured: formation enthalpy -1437.8 kJ/mol (arcanite, 298 K).", "Measured: formation enthalpy -1438.5 kJ/mol (orthorhombic, 298 K).", "Measured: volume 15.50 Å³/atom (diffraction).", "Measured: volume 15.17 Å³/atom (15 K, diffraction).", "Measured: volume 15.36 Å³/atom (200 K, diffraction)."], "structure": {"cell": {"a": 7.459, "b": 5.74, "c": 10.038}, "sites": [["K", "4c", 0.0115, 0.25, 0.2013], ["K", "4c", 0.3295, 0.25, 0.9105], ["S", "4c", 0.2672, 0.25, 0.58], ["O", "4c", 0.2013, 0.25, 0.4399], ["O", "4c", 0.4652, 0.25, 0.5834], ["O", "8d", 0.1976, 0.0388, 0.6482]], "relaxed_in": "r²SCAN", "before_relaxation": {"source": "a measured one from the Crystallography Open Database", "space_group": "Pnma", "cell": {"a": 7.478, "b": 5.77, "c": 10.071}, "sites": [["K", "4c", 0.0109, 0.25, 0.2045], ["K", "4c", 0.326, 0.25, 0.9106], ["S", "4c", 0.267, 0.25, 0.5801], ["O", "4c", 0.2024, 0.25, 0.4415], ["O", "4c", 0.4632, 0.25, 0.5838], ["O", "8d", 0.1983, 0.0412, 0.6478]]}}, "notes_on_the_results": {"notes": ["Learned potentials relaxed some other structures of this formula and put them higher, and DFT didn't calculate them, so one may still be lower. The nearest are in space groups Cmcm and C2/c, and are estimated to lie about 25 and 25 meV per atom higher.", "The relaxed crystal is itself among the listed phases, one from the Materials Project, and the Materials Project or the COD lists a sample in its space group.", "No moments survive from a start with parallel spins.", "The band gap is direct, at Γ."]}, "run_times": {"relaxation_and_ground_state": ["r²SCAN single point (28 atoms, 24 k-points, spin-polarised): 20 s on 4 vCPUs (AMD EPYC).", "r²SCAN single point (28 atoms, 90 k-points): 12 s on 16 vCPUs (AMD EPYC).", "r²SCAN relaxation (28 atoms, 24 k-points, 5 steps): 14 s on 16 vCPUs (AMD EPYC).", "r²SCAN single point with band energies, 2 runs (28 atoms, 24 k-points): 8 s (bands at 14 k-points) and 14 s (bands at 57 k-points) on 16 vCPUs (AMD EPYC).", "Together these used 14 vCPU-minutes."]}}